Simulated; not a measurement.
{"formula": "V6Mo3Ru", "space_group": "P2_1/m", "property": "Mössbauer parameters", "of": {"nucleus": "99Ru"}, "method": {"name": "r²SCAN", "program": "dft", "known_error": "In our tests its isomer shifts missed 11 measured ones by 0.06 mm/s on average, of a range of 1.9."}, "notes": ["The parameters are for atoms at rest. Velocities are for the γ ray of 89.4 keV. The coupling is eQVzz, for the excited level's tabulated quadrupole moment Q of +231 mb (Stone, IAEA, INDC(NDS)-0833, 2021).", "The isomer shift is against Ru metal, from the density at the nucleus by a straight line that is fitted to the measured shifts of 11 sites. Four of those are complex ions, which we calculated in salts of our own choice. We haven't compared this nucleus's calculated couplings with measured ones."], "values": {"sites": {"Ru": {"isomer_shift_mm_per_s": 0.17, "quadrupole_coupling_mm_per_s": -0.16, "Vzz_1e21_V_per_m2": -2.09, "asymmetry": 0.24, "Vzz_axis": "at 59° to its shortest bond (to V)"}}}, "structure": {"cell": {"a": 7.412, "b": 4.287, "c": 9.069, "beta": 105.82}, "sites": [["V", "2e", 0.0493, 0.25, 0.3984], ["V", "2e", 0.1487, 0.25, 0.7037], ["V", "2e", 0.247, 0.25, 0.9998], ["V", "2e", 0.4501, 0.25, 0.6022], ["V", "2e", 0.6515, 0.25, 0.1972], ["V", "2e", 0.853, 0.25, 0.8012], ["Mo", "2e", 0.3478, 0.25, 0.2997], ["Mo", "2e", 0.5487, 0.25, 0.8987], ["Mo", "2e", 0.7555, 0.25, 0.4977], ["Ru", "2e", 0.9495, 0.25, 0.0995]], "relaxed_in": "r²SCAN", "starting_structure": "a calculated one from the Alexandria database"}, "ground_state": {"method": "r²SCAN", "program": "dft", "energy_above_hull_meV_per_atom": 14, "magnetic_order": "none"}, "notes_on_the_results": {"notes": ["By Löwdin's projections, Ru's d orbitals hold 7.34 electrons, and dxy + dx²−y² − (dxz + dyz)/2 − dz² is −0.01, with z along the axis of Vzz. These counts move charge from anions to cations, so they compare only between sites with like neighbours, and to about 0.03 electron. A positive imbalance makes Vzz more positive, but uneven p orbitals, which aren't counted, often outweigh it."]}, "run_times": {"this_property": ["r²SCAN single point with electric field gradients, 2 runs (20 atoms): 48 s (320 k-points) and 1.9 min (672 k-points) on 16 vCPUs (Intel Xeon).", "r²SCAN single point (20 atoms, 320 k-points): 62 s on 16 vCPUs (Intel Xeon).", "Together these used 59 vCPU-minutes."]}}